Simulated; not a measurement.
{"formula": "Li2RuBr6", "space_group": "P-31m", "property": "magnetic ground state among collinear orders", "method": {"name": "r²SCAN+rVV10", "program": "dft", "known_error": "On insulators without a U in our tests, it told rightly whether a magnet has a net moment or is an antiferromagnet in 124 of 135, missed measured ordered moments by 0.4 μB on average, and gave an order to 9 of 22 that really have none. Its competing phases and elements may have used any of our builds. Put on one zero, their energies agreed within 0.13 meV per atom in nine of ten, but about one magnetic run in fifty ended in another state."}, "notes": ["The moments are spins alone, and a site's is that within a sphere whose radius is about 0.4 of its atom's shortest bond. That holds only a third to three quarters of a 4d or 5d ion's spin.", "Without a U, the gap in r²SCAN+rVV10 of a compound with moments on an open d shell can be several times too narrow."], "caution": "Some of these results are doubtful; see the notes after them.", "structure": {"cell": {"a": 6.502, "c": 6.132}, "sites": [["Li", "2c", "1/3", "2/3", 0], ["Ru", "1a", 0, 0, 0], ["Br", "6k", 0.3124, 0, 0.237]], "relaxed_in": "r²SCAN+rVV10", "starting_structure": "a calculated one, made by putting other elements into a structure from the Materials Project or the Crystallography Open Database and relaxing it with the learned potential PET-OMat"}, "values": {"magnetic_order": "antiferromagnetic", "kind_of_order_is_decided_in_this_method": true, "net_moment_μB_per_formula_unit": 0.0, "site_moments_μB": {"Ru": [1.39, -1.39], "Br": [0.03, -0.03]}, "list_of_orders_from_another_structure_or_filling": [{"order": "the ground state's order (spins opposed in all of the Ru–Ru pairs at 6.09 Å and 2/3 at 6.48 Å)", "energy_meV_per_magnetic_atom": -38}, {"order": "spins opposed in half of the Ru–Ru pairs at 6.09 Å and 2/3 at 6.48 Å", "energy_meV_per_magnetic_atom": -32}, {"order": "spins opposed in none of the Ru–Ru pairs at 6.09 Å and 2/3 at 6.48 Å", "energy_meV_per_magnetic_atom": -31}, {"order": "parallel spins", "energy_meV_per_magnetic_atom": 0}]}, "ground_state": {"method": "r²SCAN+rVV10", "program": "dft", "energy_above_hull_meV_per_atom": 0}, "notes_on_the_results": {"notes": ["By their coarse meshes of k-points, the list's energies can be several meV off.", "Spins are opposed in all of the Ru–Ru pairs at 6.13 Å and in 2/3 at 6.50 Å. The spins form alternating (101) layers, 4.1 Å apart. With its spins parallel, the net moment is 2.00 μB per formula unit, which counts the spin outside the spheres too.", "This is the lowest state found from 12 collinear starts. The list's distances and energies, per Ru, are from rougher runs with fewer k-points, on the structure to which parallel spins first relaxed. With the two compared states relaxed and with the full k-points, this state lies 6.1 meV per Ru below parallel spins. The list leaves out further states, from +7.1 up.", "The starting structure's symmetry leaves electrons in a partly filled degenerate level, which this order's lower symmetry splits. Parallel spins weren't found with the same distortion, so the small difference between the two may hold more than a coupling of the spins.", "In its magnetic order, a distortion strains the crystal by up to 0.5% and shifts atoms by up to 0.01 Å, which is averaged out in the structure that is given.", "The list is from before parallel spins gained 33 meV per Ru, so its differences hold much of that gain, and aren't couplings of the spins.", "The ground state leaves out spin–orbit coupling, which is strong on Ru, and can change or remove the moments, and with them the order and any gap."]}}